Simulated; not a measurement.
{"formula": "TlAc(SeO4)2", "space_group": "C2/m", "property": "effective masses", "method": {"name": "r²SCAN without spin–orbit coupling or phonons, as the bare bands' conductivity masses, averaged over each edge's carriers at 300 K", "program": "The DFT code and BoltzTraP2 26.3.1"}, "notes": ["A carrier's mass is the harmonic mean over directions.", "The distance to the next band is the least at one k-point, among the states within 0.1 eV of the edge.", "Spin–orbit coupling on its heavy atoms can change the masses markedly.", "Coordinates of k are in the reciprocal axes of the conventional cell.", "The remaining notes are on the crystal's structure and ground state.", "The gap in r²SCAN is typically 20 to 30% too narrow, by our tests."], "caution": "Some of these results are doubtful; see the notes after them.", "structure": {"cell": {"a": 8.369, "b": 5.805, "c": 9.059, "beta": 93.14}, "sites": [["Tl", "2a", 0, 0, 0], ["Ac", "2c", 0, 0, 0.5], ["Se", "4i", 0.4088, 0, 0.7333], ["O", "4i", 0.296, 0, 0.5748], ["O", "4i", 0.314, 0, 0.8837], ["O", "8j", -0.0206, 0.2664, 0.2775]], "relaxed_in": "r²SCAN", "starting_structure": "a calculated one from the Alexandria database"}, "values": {"electron_mass_mₑ": 0.68, "electron_masses_by_direction_mₑ": {"along b": 0.58, "along a": 0.69, "normal to the ab plane": 0.79}, "electron_density_of_states_mass_mₑ": 0.66, "effective_density_of_conduction_states_at_300_K_per_cm3": 1.3e+19, "conduction_bottom_at": "zone-boundary point k = (0, 0, 0.5)", "distance_to_the_next_conduction_band_eV": 1.04, "hole_mass_mₑ": 4.9, "hole_masses_by_direction_mₑ": {"along b": 3.5, "at 11° from [10−1]": 3.7, "at 15° from [101]": 15}, "hole_density_of_states_mass_mₑ": 9.1, "effective_density_of_valence_states_at_300_K_per_cm3": 6.9e+20, "valence_top_at": "zone-boundary point k = (0.5, 0.5, −0.5)", "distance_to_the_next_valence_band_eV": 0.22}, "ground_state": {"method": "r²SCAN", "program": "dft", "energy_above_hull_meV_per_atom": 35, "magnetic_order": "none"}, "notes_on_the_results": {"notes": ["The remaining notes are on the crystal's structure and ground state.", "The crystal's relaxation moved far from the starting structure."], "on_the_method": {"known_error": "We have no test on bands as narrow as its holes', whose masses depend strongly on the functional, and whose real carriers often hop as small polarons, while in our tests the electrons' masses of 12 semiconductors were 8% off HSE06's."}}, "run_times": {"this_property": ["r²SCAN single point with band energies, 5 runs (12 atoms, 48 k-points): from 8 s (bands at 78 k-points) to 33 s (bands at 320 k-points) on 16 vCPUs, summing to 85 s.", "BoltzTraP2, band interpolation and Boltzmann transport (12 atoms, 5 bands, 470 irreducible k-points): 6 s on 4 vCPUs (AMD EPYC).", "Together these used 23 vCPU-minutes."]}}